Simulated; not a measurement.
{"formula": "ZrFeCo", "space_group": "Imma", "property": "electric field gradients and quadrupole couplings", "method": {"name": "r²SCAN", "program": "dft", "known_error": "In our tests on 74 crystals, none a known magnet or with a U, 83 quadrupole couplings lay typically 10% from the measured ones, but small ones can be far off, and in four salts with nearly degenerate d orbitals Fe's Mössbauer splittings were mostly 1.6 to 3 times too large."}, "notes": ["The gradients are for atoms at rest. Vzz is the tensor's principal value of largest size. A coupling is the size of eQVzz/h, for the isotope's tabulated quadrupole moment Q (Stone, IAEA, INDC(NDS)-0833, 2021).", "The gradients are those of the magnetic state, whose order, uneven filling of the orbitals or slight distortion can give a site a gradient or an asymmetry that the structure's symmetry forbids. Where it makes a site's atoms differ, the largest is given. An NQR line leaves out the hyperfine field of that order, which would split it.", "The remaining notes are on the crystal's structure and ground state.", "r²SCAN puts the magnetic metals Cr, Fe and Co too low in energy beside many of their compounds, so one that has been made can seem unstable, most of all where that element is among its competing phases.", "r²SCAN can give a metal moments that are too large, or that the real one lacks, and can choose the wrong order."], "caution": "Some of these results are doubtful; see the notes after them.", "structure": {"cell": {"a": 4.907, "b": 5.125, "c": 6.894}, "sites": [["Zr", "4e", 0, 0.25, 0.6227], ["Fe", "4c", 0.25, 0.25, 0.25], ["Co", "4a", 0, 0, 0]], "relaxed_in": "r²SCAN", "starting_structure": "a calculated one from the Materials Project"}, "values": {"sites": {"Zr": {"Vzz_1e21_V_per_m2": 2.02, "asymmetry": 0.54, "isotope": "91Zr", "quadrupole_coupling_size_MHz": 8.6, "highest_NQR_line_MHz": 2.45}, "Fe": {"Vzz_1e21_V_per_m2": -3.64, "asymmetry": 0.03}, "Co": {"Vzz_1e21_V_per_m2": -3.44, "asymmetry": 0.15, "Vzz_axis": "at 42° to its shortest bond (to Fe)", "isotope": "59Co", "quadrupole_coupling_size_MHz": 34.9, "highest_NQR_line_MHz": 7.47}}}, "ground_state": {"method": "r²SCAN", "program": "dft", "energy_above_hull_meV_per_atom": 47, "magnetic_order": "ferrimagnetic"}, "notes_on_the_results": {"notes": ["Among the atoms of Co, Vzz lies along 2 different directions.", "By Löwdin's projections, Co's d orbitals hold 7.81 electrons, and dxy + dx²−y² − (dxz + dyz)/2 − dz² is +0.01, with z along the axis of Vzz. These counts move charge from anions to cations, so they compare only between sites with like neighbours, and to about 0.03 electron. A positive imbalance makes Vzz more positive, but uneven p orbitals, which aren't counted, often outweigh it.", "At Zr and Fe, a coarser mesh of k-points may change the gradient by up to a quarter, or by 0.04 × 10²¹ V/m² where it is small."]}, "run_times": {"this_property": ["r²SCAN single point with electric field gradients, 2 runs (6 atoms, spin-polarised): 58 s (13×13×13 k-mesh) and 99 s (17×17×17 k-mesh) on 16 vCPUs (AMD EPYC).", "r²SCAN single point (6 atoms, 10×10×10 k-mesh, spin-polarised): 43 s on 4 vCPUs (AMD EPYC).", "Together these used 45 vCPU-minutes."]}}